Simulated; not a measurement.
{"formula": "Ag2PdF4", "space_group": "P2_1/c", "property": "relaxed structure and formation energy", "method": {"name": "r²SCAN", "program": "dft", "known_error": "On oxides and halides in our tests, it missed measured formation enthalpies by 0.07 eV per atom and volumes by 1% on average. Its competing phases and elements may have used any of our builds. Put on one zero, their energies agreed within 0.13 meV per atom in nine of ten, but about one magnetic run in fifty ended in another state."}, "notes": ["A learned potential took the relaxation's first steps, and DFT finished it. No distortion of lower symmetry was looked for, except any that an order of spins or orbitals brings, so the crystal may be unstable against one.", "The hull is built from a list of measured and predicted phases of these elements, in the same method. Most of those were relaxed by a learned potential and then loosely by DFT, which in a few left the potential's cell as it was.", "In our tests the cohesive energies of 22 transition metals missed by 0.4 eV per atom on average, and a compound carries its elements' errors in proportion.", "A label such as F1 counts that element's sites, in the structure's order.", "The formation energy is relative to fcc Ag, fcc Pd (ferromagnetic in r²SCAN, unlike the real metal; the moments lower that metal by about 10 meV per Pd atom) and F₂ molecules.", "r²SCAN puts Cu's and Ag's filled d levels too high, so such a compound's gap is typically 1 to 2 eV too narrow, and can close."], "caution": "Some of these results are doubtful; see the notes after them.", "values": {"formation_energy_eV_per_atom": -1.288, "energy_above_hull_meV_per_atom": 0, "cohesive_energy_eV_per_atom": 3.2, "band_gap_eV": 1.31, "gap_is_direct": false, "least_direct_gap_eV": 1.43, "density_g_per_cm3": 6.6, "volume_Å3_per_atom": 14.31, "magnetic_order": "none", "dimensions_of_bonding": 3, "is_polar": false, "nearest_neighbours_Å": {"Pd–F": 1.97, "Ag–F": 2.44}, "neighbours": {"Ag": "7 F at 2.44 to 2.91 Å and 1 Pd at 2.88 Å [1 more F at 3.03 Å]", "Pd": "4 F at 1.97 Å and 2 Ag at 2.88 Å [PdF₄ square]", "F1": "1 Pd at 1.97 Å and 4 Ag (3 at 2.45 to 2.54 and 1 at 2.91 Å)", "F2": "1 Pd at 1.97 Å and 3 Ag (1 at 2.44, 1 at 2.46 and 1 at 2.62 Å)"}, "shortest_distances_of_other_pairs_Å": {"Ag–Ag": 3.32, "Pd–Pd": 3.82}, "lowest_mixture_of_other_formulas": [{"formula": "AgPdF3", "space_group": "P2_1/m", "share_of_atoms": 0.595, "formation_energy_eV_per_atom": -1.318, "structure_is_from": "Alexandria"}, {"formula": "Ag5F4", "space_group": "C2/m", "share_of_atoms": 0.214, "formation_energy_eV_per_atom": -1.064, "structure_is_from": "our own calculations"}, {"formula": "Ag2PdF5", "space_group": "C2/c", "share_of_atoms": 0.191, "formation_energy_eV_per_atom": -1.372, "structure_is_from": "Alexandria"}], "energy_above_that_mixture_meV_per_atom": -14}, "structure": {"cell": {"a": 3.824, "b": 8.827, "c": 5.962, "beta": 95.3}, "sites": [["Ag", "4e", 0.3219, 0.1667, 0.6586], ["Pd", "2a", 0, 0, 0], ["F", "4e", 0.2007, 0.706, 0.5221], ["F", "4e", 0.2775, 0.0505, 0.2858]], "relaxed_in": "r²SCAN", "before_relaxation": {"source": "a guess, made by putting other elements into another crystal's structure, and relaxing or resizing it with learned potentials", "space_group": "P-1", "cell": {"a": 3.705, "b": 6.112, "c": 8.865, "alpha": 89.28, "beta": 88.61, "gamma": 85.03}, "sites": [["Ag", "2i", 0.3101, 0.3463, 0.1624], ["Ag", "2i", 0.3171, 0.8488, 0.3392], ["Pd", "1a", 0, 0, 0], ["Pd", "1g", 0, 0.5, 0.5], ["F", "2i", 0.203, 0.9656, 0.7934], ["F", "2i", 0.2096, 0.4728, 0.7025], ["F", "2i", 0.2594, 0.2152, 0.4484], ["F", "2i", 0.2706, 0.7204, 0.0557]]}}, "notes_on_the_results": {"notes": ["The crystal's relaxation began in space group P-1 with 14 atoms in the primitive cell, and ended within 0.03 Å of the higher symmetry of space group P2_1/c.", "Through its 7 F, Ag shares faces with 2 Ag, edges with 3 Ag and 2 Pd, and corners with 6 Ag and 3 Pd. Through its 4 F, Pd shares edges with 4 Ag, and corners with 6 Ag.", "Learned potentials relaxed some other structures of this formula and put them higher, and DFT didn't calculate them, so one may still be lower.", "No moments survive from a start with parallel spins.", "The band gap is indirect, from the zone-boundary point k = (0.5, 0, 0) to Γ. The least direct gap lies at Γ. Here k is in the reciprocal axes of the conventional cell."]}, "run_times": {"relaxation_and_ground_state": ["The learned potential PET-MAD, first guess at the structure, which DFT may not use (14 atoms): 11 s on 4 vCPUs (Intel Xeon).", "r²SCAN single point (14 atoms, 48 k-points, spin-polarised): 17 s on 4 vCPUs (AMD EPYC).", "r²SCAN single point (14 atoms, 210 k-points): 9 s on 16 vCPUs (AMD EPYC).", "r²SCAN relaxation (14 atoms, 48 k-points, 8 steps): 12 s on 16 vCPUs (AMD EPYC).", "r²SCAN single point with band energies (14 atoms, 48 k-points, bands at 116 k-points): 9 s on 16 vCPUs (AMD EPYC).", "r²SCAN single point with band energies, 2 runs (14 atoms, 48 k-points): 13 s (bands at 17 k-points) and 14 s (bands at 27 k-points) on 4 vCPUs (AMD EPYC).", "Together these used 12 vCPU-minutes."]}}